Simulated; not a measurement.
{"formula": "Ca3As4", "space_group": "Fdd2", "property": "surface energy and band edges", "of": {"face": "(1 3 0)", "termination": "2 As, with 3 Ca at 0.45 Å beneath it as cut"}, "method": {"name": "r²SCAN+rVV10 on a slab, with HSE06 for the band edges that are marked so", "program": "dft", "known_error": "In our tests on ten faces, ionisation energies were on average 0.4 eV off in HSE06 and 0.8 in r²SCAN, and up to 1.1 and 1.7 too low (MgO), and seven faces' affinities 0.3 and 0.4 eV off on average, and up to 0.9 and 1.2; the surface energy is untested."}, "notes": ["The band edges are the crystal's own, and leave out the face's states in the gap.", "The cut breaks 18.4 Ca–As (2.99 to 3.16 Å) and 1.5 As–As (2.46 Å) bonds per nm², for the two new faces together.", "The slab is bare and stoichiometric. A learned potential (PET-OMat) chose its cut and starting positions, from which r²SCAN+rVV10 relaxed it, with its middle held. A reconstruction may have been missed."], "caution": "Some of these results are doubtful; see the notes after them.", "values": {"surface_energy_J_per_m2": 0.78, "ionisation_energy_eV": 4.2, "electron_affinity_eV": 3.52, "ionisation_energy_hse06_eV": 4.31, "electron_affinity_hse06_eV": 3.33, "gap_at_face_eV": 0.37, "filled_surface_states_above_valence_top_eV": 0.31, "tensile_surface_stress_averaged_over_directions_N_per_m": 0.8, "outer_atoms_move_out_from_slab_middle_A": {"As": {"least": -0.39, "greatest": 0.2}}}, "structure": {"cell": {"a": 14.242, "b": 16.889, "c": 5.686}, "sites": [["Ca", "8a", 0, 0, 0], ["Ca", "16b", 0.0045, 0.1669, 0.4563], ["As", "16b", 0.0831, 0.3312, 0.4636], ["As", "16b", 0.0889, 0.4949, 0.0034]], "relaxed_in": "r²SCAN+rVV10", "starting_structure": "a calculated one, made by putting other elements into a structure from the Materials Project or the Crystallography Open Database and relaxing it with the learned potential PET-OMat", "slab": {"atoms": 84, "thickness_A": 15.7, "surface_cell": {"a": 5.69, "b": 22.97, "gamma": 90.0}}}, "ground_state": {"method": "r²SCAN+rVV10", "program": "dft", "energy_above_hull_meV_per_atom": 3, "magnetic_order": "none"}, "notes_on_the_results": {"notes": ["Relaxing forms new As–As bonds of 2.50 Å in place of severed ones.", "The surface energy isn't converged with thickness: a thinner slab gives 0.88 J/m².", "The gap at the face isn't converged with thickness: a thinner slab's is at most 0.00 eV.", "HSE06 was run on a mesh that is coarse for a slab with no gap, so its band edges are less sure.", "Another cut of this face gives 0.79 J/m², as the mean of its two sides.", "The remaining notes are on the crystal's structure and ground state.", "At its size, the gap in r²SCAN+rVV10 is typically 20 to 40% too narrow, by our tests, and can be under half the real one."]}, "run_times": {"this_property": ["The learned potential PET-OMat, first guess at the structure, which DFT may not use (14 atoms): 9 s on 4 vCPUs (AMD EPYC).", "The learned potential PET-OMat, screening and relaxations of candidate slabs, 3 runs (at most 128 atoms): from 85 s (1 face) to 6.9 min (16 faces) on 16 vCPUs (Intel Xeon), summing to 9.9 min.", "r²SCAN+rVV10 relaxation in a fixed cell, 10 runs (cell with vacuum): from 30 s (28 atoms, 12 k-points, 6 steps) to 7.0 min (84 atoms, 15 k-points, 12 steps) on 16 vCPUs (AMD EPYC), summing to 27 min.", "r²SCAN+rVV10 single point, 19 runs: from 19 s (14 atoms, 130 k-points) to 5.8 min (84 atoms, 30 k-points, cell with vacuum) on 16 vCPUs (AMD EPYC), summing to 47 min.", "r²SCAN+rVV10 single point (14 atoms, 100 k-points): 31 s on 4 vCPUs (AMD EPYC).", "r²SCAN+rVV10 single point with band energies, 3 runs (84 atoms, cell with vacuum): from 6.3 min (30 k-points, bands at 13 k-points) to 8.5 min (30 k-points, bands at 14 k-points) on 16 vCPUs (AMD EPYC), summing to 22 min.", "r²SCAN+rVV10 single point with band energies (14 atoms, 75 k-points, bands at 1 k-point): 15 s on 4 vCPUs (AMD EPYC).", "HSE06 single point with band energies (14 atoms, 75 k-points, bands at 4 k-points): 71 s on 16 vCPUs (AMD EPYC).", "HSE06 single point, 3 runs (56 atoms, cell with vacuum): from 7.3 min (4 k-points) to 9.6 min (6 k-points) on 16 vCPUs, summing to 24 min.", "Together these used 35 vCPU-hours.", "These runs were for 5 cuts of its faces together."]}}